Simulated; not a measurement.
{"formula": "BaPt2Ga", "space_group": "Pmmn", "property": "relaxed structure and formation energy", "method": {"name": "r²SCAN", "program": "our DFT code", "known_error": "On alloys and other crystals with few anions or none in our tests, it missed measured formation enthalpies by 0.05 eV per atom and volumes by 1.5% on average. Its competing phases and elements may have used any of our builds. Put on one zero, their energies agreed within 0.13 meV per atom in nine of ten, but about one magnetic run in fifty ended in another state."}, "notes": ["A learned potential took the relaxation's first steps, and DFT finished it. No distortion of lower symmetry was looked for, except any that an order of spins or orbitals brings, so the crystal may be unstable against one.", "The values with spin–orbit coupling rest on a further run, with no atom moved. All the others leave it out. In our tests on six compounds, our DFT code and VASP differed by 0.01 eV per atom on average in the coupling's effect on the formation energy.", "The hull is built from a list of measured and predicted phases of these elements, in the same method. Most of those were relaxed by a learned potential and then loosely by DFT, which in a few left the potential's cell as it was.", "In our tests the cohesive energies of 22 transition metals missed by 0.4 eV per atom on average, and a compound carries its elements' errors in proportion.", "The states at the Fermi level are averaged over about 0.1 eV.", "The formation energy is relative to bcc Ba, fcc Pt and α-Ga.", "Our list of phases has no other structure of this formula, so none was compared."], "values": {"formation_energy_eV_per_atom": -0.867, "energy_above_hull_meV_per_atom": 39, "cohesive_energy_eV_per_atom": 4.93, "band_gap_eV": 0.0, "states_at_fermi_level_per_eV_per_atom": 0.31, "unenhanced_sommerfeld_coefficient_mJ_per_K2_per_mol_of_atoms": 0.73, "density_g_per_cm3": 10.44, "volume_Å3_per_atom": 23.75, "magnetic_order": "none", "formation_energy_with_spin_orbit_eV_per_atom": -0.83, "band_gap_with_spin_orbit_eV": 0.0, "states_at_fermi_level_with_spin_orbit_per_eV_per_atom": 0.33, "dimensions_of_bonding": 3, "is_polar": false, "nearest_neighbours_Å": {"Pt–Ga": 2.57, "Ba–Pt": 3.32}, "neighbours": {"Ba": "8 Pt (2 at 3.32, 4 at 3.42 and 2 at 3.44 Å) and 6 Ga (2 at 3.69, 2 at 3.84 and 2 at 3.88 Å)", "Pt": "3 Ga (2 at 2.57 and 1 at 2.61 Å), 3 Pt (1 at 2.72 and 2 at 2.78 Å) and 4 Ba (1 at 3.32, 2 at 3.42 and 1 at 3.44 Å)", "Ga": "6 Pt (4 at 2.57 and 2 at 2.61 Å) and 6 Ba (2 at 3.69, 2 at 3.84 and 2 at 3.88 Å)"}, "lowest_mixture_of_other_formulas": [{"formula": "BaPt3Ga2", "space_group": "P6/mmm", "share_of_atoms": 0.375, "formation_energy_eV_per_atom": -0.895, "structure_is_from": "OQMD"}, {"formula": "Ba2Pt3", "space_group": "Cmce", "share_of_atoms": 0.312, "formation_energy_eV_per_atom": -0.903, "structure_is_from": "OQMD"}, {"formula": "BaPt2Ga2", "space_group": "P2_1/c", "share_of_atoms": 0.312, "formation_energy_eV_per_atom": -0.92, "structure_is_from": "the Materials Project"}], "energy_above_that_mixture_meV_per_atom": 39}, "structure": {"origin_choice": 2, "cell": {"a": 4.363, "b": 7.029, "c": 6.196}, "sites": [["Ba", "2a", 0.25, 0.25, 0.134], ["Pt", "4e", 0.25, 0.0568, 0.6232], ["Ga", "2b", 0.25, 0.75, 0.3848]], "relaxed_in": "r²SCAN", "before_relaxation": {"source": "a calculated one from the Alexandria database", "space_group": "Pmmn", "origin_choice": 2, "cell": {"a": 4.415, "b": 7.072, "c": 6.238}, "sites": [["Ba", "2a", 0.25, 0.25, 0.1332], ["Pt", "4e", 0.25, 0.056, 0.6237], ["Ga", "2b", 0.25, 0.75, 0.3823]]}}, "notes_on_the_results": {"notes": ["No lower state came from starting with parallel spins."]}, "run_times": {"relaxation_and_ground_state": ["The learned potential PET-MAD, first guess at the structure, which DFT may not use (8 atoms): 11 s on 4 vCPUs (AMD EPYC).", "Our DFT code, r²SCAN single point, 5 runs (8 atoms): from 10 s (48 k-points, spin-polarised) to 20 s (480 k-points) on 4 vCPUs (AMD EPYC), summing to 73 s.", "Our DFT code, r²SCAN relaxation, 2 runs (8 atoms): 11 s (200 k-points, 6 steps) and 14 s (480 k-points, 5 steps) on 16 vCPUs (AMD EPYC).", "Our DFT code, r²SCAN single point with band energies (8 atoms, 240 k-points, bands at 222 k-points): 10 s on 16 vCPUs (AMD EPYC).", "Our DFT code, r²SCAN single point with density of states (8 atoms, 108 k-points, 864-point k-mesh for the density of states): 14 s on 4 vCPUs (AMD EPYC).", "Our DFT code, r²SCAN+SOC single point with density of states (8 atoms, 108 k-points, 864-point k-mesh for the density of states): 20 s on 16 vCPUs (AMD EPYC).", "Together these used 21 vCPU-minutes."]}}